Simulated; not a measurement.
{"formula": "Lu3TaO7", "space_group": "Cmcm", "property": "electronic permittivity and Born charges", "method": {"name": "HSE06 perturbation theory, with the ions held, on the structure from r²SCAN", "program": "dft", "known_error": "In our tests of HSE06 on 19 crystals without moments, the electronic permittivity was typically 2% from the measured one, and at worst 35% too low."}, "notes": ["The indices and the reflectance, at normal incidence, hold well below the gap and above the vibrations, and the polarisability is by Clausius and Mossotti's relation. A single permittivity is a mean over directions, and the single index and the reflectance follow from the mean electronic permittivity. The principal indices are listed lowest first, and the birefringence is their spread.", "Tensors have x along a and y in the plane of a and b, and a Born tensor is that of the atom at its site's listed position, with a row for each direction of the field. An element's sites are numbered in the structure's order.", "The values leave out spin–orbit coupling.", "The remaining notes are on the crystal's structure and ground state.", "In a wide-gap oxide of Ti, V, Nb, Ta, Mo or W, the gap in r²SCAN is typically 0 to 15% below the measured edge of absorption, by our tests."], "caution": "Some of these results are doubtful; see the notes after them.", "values": {"electronic_permittivity": 4.14, "refractive_index": 2.04, "principal_refractive_indices": [2.031, 2.035, 2.041], "birefringence": 0.01, "reflectance_below_the_gap": 0.116, "electronic_polarisability_Å3_per_formula_unit": 16.8, "electronic_permittivity_tensor": [[4.14, 0, 0], [0, 4.17, 0], [0, 0, 4.13]], "born_charges_e": [{"site": "Lu1", "mean": 3.91, "tensor": [[3.49, 0, 0], [0, 4.03, 0], [0, 0.13, 4.2]]}, {"site": "Lu2", "mean": 3.92, "tensor": [[4.3, 0.23, 0], [-0.04, 3.63, 0], [0, 0, 3.83]]}, {"site": "Ta", "mean": 6.77, "tensor": [[6.33, 0, 0], [0, 7.03, -0.08], [0, -0.86, 6.96]]}, {"site": "O1", "mean": -2.83, "tensor": [[-1.86, 0, 0], [0, -1.61, 0], [0, 0, -5.03]]}, {"site": "O2", "mean": -2.57, "tensor": [[-2.56, -0.16, 0], [0.05, -2.79, 0], [0, 0, -2.37]]}, {"site": "O3", "mean": -2.63, "tensor": [[-2.86, 1.01, -0.26], [1.01, -2.79, 0.13], [-0.43, 0.25, -2.26]]}]}, "structure": {"cell": {"a": 10.368, "b": 7.22, "c": 7.358}, "sites": [["Lu", "4a", 0, 0, 0], ["Lu", "8g", 0.2305, 0.2848, 0.25], ["Ta", "4b", 0, 0.5, 0], ["O", "4c", 0, 0.414, 0.25], ["O", "8g", 0.1332, 0.0208, 0.25], ["O", "16h", 0.1306, 0.3053, 0.5372]], "relaxed_in": "r²SCAN", "starting_structure": "a calculated one from the Materials Project"}, "ground_state": {"method": "r²SCAN", "program": "dft", "energy_above_hull_meV_per_atom": 47, "magnetic_order": "none"}, "notes_on_the_results": {"notes": ["Those differ slightly, which adds to the error of any difference between the runs, and can by itself fail a check.", "The field's k-mesh was a little too coarse. So HSE06's response is corrected by two thirds of the change that r²SCAN shows from that mesh to a converged one, since HSE06's electronic permittivity changed by about that share in our tests. Uncorrected, the mean electronic permittivity is 4.07.", "The structure's stability wasn't tested in HSE06. In r²SCAN a vibration at Γ is imaginary, at 84i cm⁻¹.", "The remaining notes are on the crystal's structure and ground state.", "Another structure of this formula, one built by analogy with a form of Er₃TaO₇, in space group P-1, lies 38 meV per atom below the crystal."]}, "run_times": {"this_property": ["HSE06 single point (22 atoms, 8 k-points): 43 s on 16 vCPUs (Intel Xeon).", "HSE06 DFPT permittivity and Born charges with their ground state (22 atoms, 8 k-points): 7.7 min on 16 vCPUs (Intel Xeon).", "r²SCAN DFPT permittivity and Born charges with their ground state (22 atoms, 8 k-points): 4.0 min on 4 vCPUs (Intel Xeon).", "r²SCAN DFPT permittivity and Born charges with their ground state (22 atoms, 45 k-points, further k-points of its own for the field's response): 23 s on 16 vCPUs (AMD EPYC).", "Together these used 2.6 vCPU-hours."]}}